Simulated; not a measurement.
{"formula": "CuCrRuO6", "space_group": "P-31c", "property": "magnetic ground state among collinear orders", "method": {"name": "r²SCAN", "program": "dft", "known_error": "On oxides and halides that come out as metals without a U in our tests, it told rightly whether a magnet has a net moment or is an antiferromagnet in 25 of 44, and gave moments to 32 of 38 that have no magnetic order. Its competing phases and elements may have used any of our builds. Put on one zero, their energies agreed within 0.13 meV per atom in nine of ten, but about one magnetic run in fifty ended in another state."}, "notes": ["The moments are spins alone, and a site's is that within a sphere whose radius is about 0.4 of its atom's shortest bond. That holds only a third to three quarters of a 4d or 5d ion's spin.", "r²SCAN binds monovalent Cu in oxides too weakly against divalent Cu and the metal, by about 0.1 eV for each Cu atom in our test against measurement. So it makes Cu₂O unstable against CuO and Cu, though the real one is stable.", "Plain r²SCAN's moments in the antiferromagnetic metals that we tested were about right where the measured ones are large, but 1 to 2 μB too high where those are about 2 μB or less. Plain r²SCAN also gives moments, small or large, to many metals that have no magnetic order.", "Without a U, r²SCAN can turn an insulating oxide or halide with moments into a metal."], "caution": "Some of these results are doubtful; see the notes after them.", "values": {"magnetic_order": "antiferromagnetic", "kind_of_order_is_decided_in_this_method": true, "net_moment_μB_per_formula_unit": 0.0, "site_moments_μB": {"Cu": [0.73, -0.73], "Cr": [1.38, -1.38], "Ru": [1.17, -1.17], "O": [0.22, -0.22, 0.07, -0.07]}, "list_of_orders": [{"order": "Cr and Ru opposed to Cu (spins opposed in none of the Cr–Ru pairs at 2.83 Å, all of the Cr–Cu pairs at 3.55 Å and none of the Cr–Ru pairs at 4.30 Å)", "energy_meV_per_magnetic_atom": 0}, {"order": "spins opposed in half of the Cr–Ru pairs at 2.83 Å, all of the Cr–Cu pairs at 3.55 Å and half of the Cr–Ru pairs at 4.30 Å", "energy_meV_per_magnetic_atom": 8.7}, {"order": "the ground state's order (spins opposed in 2/3 of the Cr–Ru pairs at 2.83 Å, 2/3 of the Cr–Cu pairs at 3.55 Å and none of the Cr–Ru pairs at 4.30 Å)", "energy_meV_per_magnetic_atom": 12.0}, {"order": "spins opposed in all of the Cr–Ru pairs at 2.83 Å, half of the Cr–Cu pairs at 3.55 Å and all of the Cr–Ru pairs at 4.30 Å", "energy_meV_per_magnetic_atom": 25}, {"order": "Cr opposed to Cu and Ru (spins opposed in all of the Cr–Ru pairs at 2.83 Å, all of the Cr–Cu pairs at 3.55 Å and all of the Cr–Ru pairs at 4.30 Å)", "energy_meV_per_magnetic_atom": 41}, {"order": "Cu and Cr opposed to Ru (spins opposed in all of the Cr–Ru pairs at 2.83 Å, none of the Cr–Cu pairs at 3.55 Å and all of the Cr–Ru pairs at 4.30 Å) (0.5 μB on Cu)", "energy_meV_per_magnetic_atom": 63}]}, "structure": {"cell": {"a": 4.901, "c": 8.605}, "sites": [["Cu", "2b", 0, 0, 0], ["Cr", "2c", "1/3", "2/3", 0.25], ["Ru", "2d", "2/3", "1/3", 0.25], ["O", "12i", -0.008, 0.3463, 0.6296]], "relaxed_in": "r²SCAN", "starting_structure": "a calculated one from the Alexandria database"}, "ground_state": {"method": "r²SCAN", "program": "dft", "energy_above_hull_meV_per_atom": 133}, "notes_on_the_results": {"notes": ["By their coarse meshes of k-points, the list's energies can be several meV off.", "Spins are opposed in 2/3 of the Cr–Ru pairs at 2.83 Å and in 2/3 of the Cr–Cu pairs at 3.55 Å. The spins form alternating (110) layers, 2.5 Å apart.", "This is the lowest state found from 28 collinear starts. The list's distances and energies, per Cu or Cr or Ru atom, are from rougher runs with fewer k-points, on the structure relaxed from parallel spins. With the two compared states relaxed and with the full k-points, this state lies 8.9 meV per Cu or Cr or Ru atom below the state that parallel spins led to. The order that is lowest in the list ends 8.9 meV per Cu or Cr or Ru atom above this one. Some spins of a parallel start turned over by themselves, so there is no relaxed parallel state to compare with. The list leaves out further states, from +33 up.", "In its magnetic order, a distortion strains the crystal by up to 1.7% and shifts atoms by up to 0.07 Å, which is averaged out in the structure that is given. Before that averaging, Cu has 6 O (2 at 2.00, 2 at 2.02 and 2 at 2.12 Å); Cr has 6 O (2 at 1.83, 2 at 1.86 and 2 at 1.93 Å); Ru has 6 O (2 at 1.91, 2 at 1.93 and 2 at 1.94 Å).", "The ground state leaves out spin–orbit coupling, which is strong on Ru, and can change or remove the moments, and with them the order and any gap."]}}